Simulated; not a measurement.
{"property": "migration barrier of a dopant or an impurity", "host": "CdTe", "host_structure": "zinc-blende", "guest": "C", "defect": "interstitial C", "charge": 0, "unpaired_electrons": 2, "choice_of_charge": "A rough first look in r²SCAN tried the charges +4, +2, 0 and −2. This one was taken as the lowest of those over part of the gap. It needn't be the stable one at a given Fermi level.", "definition": "The highest point of the lowest path that was found on which the guest can travel without end in at least one direction, counted from the defect's lowest form (a form is a relaxed local minimum), at a fixed charge and spin. As for diffusion in equilibrium, the path needn't pass through that form, though a guest that starts there has to get out of it first. The guest may take a host atom's site while that atom stays beside it (within 3.3 Å for the lowest form, unless the path has a lower one, and about 4.7 Å on the way, or 0.3 Å more in the larger cell). It leaves out the energy to form the defect, and any trapping at others.", "method": "Plane-wave PAW DFT in our DFT code, on the host's r²SCAN lattice, with the supercell fixed and all atoms free. Forms were relaxed from many starts and joined by climbing-image elastic bands, in r²SCAN at 420 eV, in 64 sites with 2×2×2 k-points. The search then went on from its low forms and hops in 128 sites with one mean-value k-point. In all it took 162 relaxations and 108 bands in r²SCAN. r²SCAN's barrier is from single points on the deciding structures, at 520 eV with 2×2×2 k-points. HSE06's adds to each of those the change from r²SCAN to HSE06 in the 64-site cell, where both relaxed the forms and the bands. HSE06 had no search of its own. The number of unpaired electrons was held, and a path on which it changes could be lower. There is no zero-point, thermal, spin–orbit or added dispersion term.", "known_errors": "Against measured barriers of interstitials, r²SCAN missed 13 in covalent semiconductors, mostly silicon, by 0.11 eV on average (at worst 0.75 too low); 5 of H, Li and He in TiO₂, SnO₂ and In₂O₃ by 0.42 eV on average (at worst 1.15 too low); and 10 loosely measured ones, most in nitrides, by 0.43 eV on average (at worst 1.15 too low). HSE06 did about as well. None was of a halogen or in HfO₂, ZrO₂ or Al₂O₃, and a measured barrier can include trapping or be along a harder direction. The search can miss a lower form or path. A second one, with other random starts and twice the effort, moved 3 of 97 barriers by over 0.1 eV. VASP, on the same structures, came within 0.02 eV of 18 r²SCAN barriers of closed-shell defects in hosts with a gap, on average, and 0.11 at worst.", "doubts": ["Some of these results are doubtful; see the notes after them."], "migration_barrier_eV": {"r2SCAN": 0.98, "HSE06": 1.0}, "r2SCAN_barrier_is_for_travel": "in all three dimensions", "directions": {"about": "These are r²SCAN's as relaxed, and those by extent count from form A. Directions and planes are in the conventional cell, and stand for their equivalents, which together may span more dimensions than one path does. All but the lowest had a lighter search, and so are upper bounds.", "r2SCAN_barriers_by_extent_of_travel_eV": {"in all three dimensions": 0.97}}, "path": {"about": "Structures and energies here are r²SCAN's as relaxed, before the final single points, and energies count from form A. A letter stands for all of a form's copies by symmetry, and a hop may be taken either way. Up to five of the lowest forms are listed, with those on the path. Other atoms than those named may lie well off their sites.", "forms": {"A": {"r2SCAN_energy_eV": 0.0, "is": "C between the sites. Nearest to the guest are 1 Te at 2.03 Å and 2 Cd at 2.21 Å."}, "B": {"r2SCAN_energy_eV": 0.4, "is": "C between the sites. Nearest to the guest are 1 Te at 2.08 Å and 2 Cd at 2.30 to 2.35 Å."}, "C": {"r2SCAN_energy_eV": 1.29, "is": "C between the sites, with a displaced Cd atom 2.2 Å from it. Nearest to the guest are 2 Te at 2.12 to 2.13 Å and 1 Cd at 2.19 Å."}}, "hops": [{"hop": 1, "between": ["B", "A"], "largest_moves": "Cd by 1.5 Å and C by 0.9 Å", "r2SCAN_energies_along_it_eV": [0.4, 0.46, 0.34, 0.13, 0.03, 0.01]}, {"hop": 2, "between": ["B", "B"], "largest_moves": "C by 1.9 Å", "r2SCAN_energies_along_it_eV": [0.4, 0.53, 0.97, 0.71, 0.5, 0.46], "is_the_highest": true}, {"hop": 3, "between": ["A", "A"], "largest_moves": "C by 1.6 Å and Te by 1.3 Å", "r2SCAN_energies_along_it_eV": [0.01, 0.07, 0.28, 0.33, 0.3, 0.07, 0.0]}], "a_sequence_of_hops_that_repeats": [1, 2, 1, 3], "at_the_highest_saddle": "Nearest to the guest are 2 Cd at 2.31 to 2.35 Å and 2 Te at 2.39 to 2.42 Å.", "in_HSE06": "Its value is from another path than this one, which comes close in r²SCAN."}, "other_spins_with_energies_over_this_lowest_form": [{"unpaired_electrons": 0, "is_a_closed_shell": true, "lowest_form_eV": {"r2SCAN": 0.2, "HSE06": 0.18}, "top_of_its_path_eV": {"r2SCAN": 0.78, "HSE06": 0.8}}], "r2SCAN_as_relaxed_by_sites_in_the_supercell_eV": {"64": 0.97, "128": 0.97, "64, for the larger cell's form and saddle": 0.97}, "structures": {"about": "The cells are the host's r²SCAN ones. The atoms are those within 4.5 Å of the guest, in Å from it, as r²SCAN relaxed them. The saddle needn't lie beside the lowest form.", "space_group": "F-43m (216)", "conventional_cell_ang": [[6.557, 0.0, 0.0], [0.0, 6.557, 0.0], [0.0, 0.0, 6.557]], "supercell_ang": [[0.0, 13.115, 13.115], [13.115, 0.0, 13.115], [13.115, 13.115, 0.0]], "lowest_form": ["C 0.00 0.00 0.00", "Te 2.03 0.00 0.01", "Cd -0.77 1.47 -1.46", "Cd -0.77 -1.46 1.47", "Te -2.26 -0.04 -3.32", "Te -2.26 -3.32 -0.04", "Te -2.26 3.34 0.06", "Te -2.26 0.06 3.34", "Cd 3.06 -1.89 -1.89", "Cd 3.05 1.90 1.90"], "highest_saddle": ["C 0.00 0.00 0.00", "Cd -1.58 1.57 0.63", "Cd 0.77 -0.77 2.09", "Te 2.22 0.86 -0.24", "Te -0.87 -2.24 -0.25", "Cd 0.76 2.66 -1.99", "Cd -2.66 -0.78 -2.00", "Te -0.98 0.97 3.37", "Te -0.91 0.90 -3.52", "Te -0.87 4.17 -0.24", "Te -4.17 0.84 -0.25", "Cd 3.96 -0.78 -1.83", "Cd 0.77 -3.98 -1.83"]}, "notes_on_the_results": {"doubts": ["If the spin changes on the way, to 0 unpaired electrons, the barrier in r²SCAN could be as low as 0.78 eV. The crossing between the spins wasn't calculated.", "If the spin changes on the way, to 0 unpaired electrons, the barrier in HSE06 could be as low as 0.80 eV. The crossing between the spins wasn't calculated."]}, "warnings_in_any_run_including_those_set_aside": {"cutoff_below_recommended": "The cutoff of 420 eV is below the recommended 500 eV.", "neb_end_point": "The first end point is roughly 0.004 eV above its minimum, with a residual force of 0.0445 eV/Å, so the barrier from this end point is underestimated.", "lost_moment": "An atom or the cell lost its initial magnetic moment."}, "run_times": ["a first look at one charge, with several r²SCAN relaxations side by side, in our DFT code (65 atoms): 2,543 s on 16 vCPUs (AMD EPYC).", "a stretch of the search, which is many r²SCAN relaxations and elastic bands, in our DFT code, 12 runs (65 to 129 atoms): 4,563 to 7,662 s each on 16 vCPUs (AMD EPYC).", "r²SCAN single point, in our DFT code, 6 runs (65 atoms): 57 to 160 s each on 16 vCPUs (AMD EPYC).", "a stretch of the search, which is many r²SCAN relaxations and elastic bands, in our DFT code, 8 runs (65 to 129 atoms): 2,332 to 6,920 s each on 32 vCPUs (AMD EPYC).", "r²SCAN single point, at the higher cutoff and on the finer mesh, in our DFT code, 10 runs (129 atoms): 336 to 797 s each on 16 vCPUs (AMD EPYC).", "relaxations in r²SCAN and then in HSE06, in our DFT code, 2 runs (65 atoms): 828 to 874 s each on 16 vCPUs (AMD EPYC).", "elastic bands in r²SCAN and then in HSE06, with their ends' relaxations, in our DFT code, 7 runs (65 atoms): 1,961 to 5,245 s each on 32 vCPUs (AMD EPYC, Intel Xeon).", "HSE06 single point, in our DFT code, 2 runs (65 atoms): 725 to 1,299 s each on 16 vCPUs (AMD EPYC).", "r²SCAN single points that test a closed shell against spin-polarised states, in our DFT code (129 atoms): 859 s on 16 vCPUs (AMD EPYC).", "r²SCAN and HSE06 single points that test a closed shell against spin-polarised states, in our DFT code, 2 runs (65 atoms): 3,200 to 3,653 s each on 16 vCPUs (AMD EPYC).", "r²SCAN and HSE06 single points that test a closed shell against spin-polarised states, in our DFT code, 2 runs (65 atoms): 2,699 to 2,836 s each on 32 vCPUs (AMD EPYC, Intel Xeon).", "relaxations in r²SCAN and then in HSE06, in our DFT code (65 atoms): 807 s on 32 vCPUs (AMD EPYC)."]}